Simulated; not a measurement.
{"material": "PtGe₂ on β-Ga₂O₃(010)", "family": "contacts to zinc oxide and gallium oxide", "design": {"semiconductor": "beta-Ga2O3", "face": "(010)", "contact": "PtGe2"}, "name": "PtGe₂ on β-Ga₂O₃(010)", "semiconductor": "beta-Ga2O3", "semiconductor_face": "(010)", "contact": "PtGe2", "contact_structure": "CaCl₂ type", "contact_space_group": "Pnnm", "spin": "none, so any magnetic order is left out", "terminating_element": null, "segregated_element": null, "method": "Periodic cells of alternating semiconductor and contact, each with two interfaces and its own orientation of the contact, which takes the strain. The learned potential PET-MAD chose each cell's endings and arrangement. The DFT code then relaxed all but the semiconductor's middle in r²SCAN (PAW, 480 eV). A barrier joins r²SCAN's Fermi level to the bulk's HSE06 band edges through the electrostatic potential in that middle. It and the interface energy are means of the cell's two interfaces. The interface energy is against the bulk semiconductor and the strained contact, whose strain energy is the learned potential's, at the chemical potentials given, which are in the middle of any range that is left free, and against the pure element for any added atoms. That with no reservoir has each cell at the potentials that favour it least, of those that the two crystals allow. A relaxation has settled once its forces are under 0.12 eV/Å and the next step promises under 0.03 eV, or once they are under 0.35 eV/Å and two steps have gained under 0.03 eV.", "check_against_measurements": {"summary": "This method failed its comparison with measurements on such contacts. Against published electron barriers of 28 contacts on ZnO and β-Ga₂O₃, it was 0.57 eV off (root mean square), and 0.28 eV too low on average. The difference between two contacts was 0.75 eV off, which is worse than the 0.25 eV of predicting none, as it makes barriers vary with the metal far more than measured ones do. Compounds and interface energies are unchecked. That comparison came before the search was made to favour stoichiometric faces, and a rerun of most of its cases was still worse than predicting none. The calculated gaps of ZnO and β-Ga₂O₃ are only 2.50 and 4.19 eV, against a measured 3.35 (as quoted in Allen's thesis, University of Canterbury, 2008) and 4.88 (as quoted by Mock et al., Physical Review B 96, 245205, 2017), so hole barriers are probably too low. So these values are this method's, and aren't known to be a real contact's.", "properties": {}}, "notes": ["every interface is clean and at 0 K; the search lets the outer 3 to 4 Å of each crystal mix, which for a reactive metal can take up most or all of the contact, as that may be only 11 Å thick", "the search is short and can miss the lowest arrangement, and the barriers have no image lowering or band bending", "the k-mesh is shifted to leave out the zone's centre, so states at a band's very edge aren't sampled; a negative barrier means that the Fermi level lies in the band, and its size is rough", "in choosing the cells, any more or less O than a stoichiometric face has was priced at whichever end of the semiconductor's range of chemical potentials favours it least"], "caution": "Some of these results are doubtful; see the notes after them.", "electron_barrier_eV": 0.62, "hole_barrier_eV": 3.57, "hse06_band_gap_eV": 4.19, "interface_energy_J_per_m2": 1.57, "interface_energy_with_no_reservoir_J_per_m2": 1.64, "values_are": "means over the cells", "cells_without_a_result": 0, "barrier_standard_error_eV": 0.19, "barrier_standard_error_is": "from the 0.27 eV by which such a contact's cells usually scatter", "chemical_potentials_against_the_elements_eV": {"Ga": -2.61, "O": -1.74, "Pt": -0.49, "Ge": -0.24}, "cells": [{"contact_face": "(100)", "contact_strains_percent": [-2.1, -4.3], "area_angstrom2": 69.1, "formula": "Ga64Ge47O96Pt26", "electron_barrier_eV": 0.46, "hole_barrier_eV": 3.72, "interface_energy_J_per_m2": 1.38, "k_mesh": [6, 2, 1], "largest_force_eV_per_angstrom": 0.038, "relaxation_settled": true, "thickest_mixed_layer_angstrom": 0.0, "contact_atoms": 73, "contact_atoms_over_3.6_angstrom_from_the_semiconductors": 55, "structure_from_the_learned_potential": {"lattice_angstrom": [[5.808, 0.0, 0.0], [2.884, 11.902, 0.0], [0.391, 3.159, 43.32]], "species": ["Ge", "Ge", "Ge", "Ge", "Ge", "Ge", "Ge", "Ge", "Pt", "Pt", "Pt", "Pt", "Pt", "Ge", "Ge", "Ge", "Ga", "Ga", "O", "O", "O", "O", "Ga", "O", "O", "Ga", "O", "O", "O", "O", "Ga", "Ga", "O", "O", "Ga", "Ga", "O", "Ga", "O", "Ga", "O", "O", "O", "O", "Ga", "Ga", "Ga", "Ga", "Ga", "Ga", "O", "O", "O", "O", "O", "O", "Ga", "Ga", "Ga", "Ga", "O", "O", "O", "O", "O", "O", "Ga", "Ga", "Ga", "Ga", "O", "O", "O", "O", "O", "O", "Ga", "Ga", "Ga", "Ga", "O", "O", "O", "O", "O", "O", "Ga", "Ga", "Ga", "Ga", "O", "O", "O", "O", "O", "O", "Ga", "Ga", "Ga", "Ga", "O", "O", "O", "O", "O", "O", "Ga", "Ga", "Ga", "Ga", "O", "O", "O", "O", "O", "O", "Ga", "Ga", "Ga", "Ga", "O", "O", "O", "O", "O", "O", "Ga", "Ga", "Ga", "Ga", "O", "O", "O", "O", "O", "O", "Ga", "Ga", "Ga", "Ga", "O", "O", "O", "O", "O", "O", "Ga", "Ga", "O", "O", "O", "O", "O", "O", "Ga", "Ga", "Ga", "Ga", "Ga", "O", "O", "O", "Ga", "O", "O", "O", "Ga", "Ga", "O", "O", "O", "O", "O", "O", "Ga", "Ga", "Ge", "Ge", "Ge", "Ge", "Pt", "Pt", "Pt", "Pt", "Pt", "Ge", "Ge", "Ge", "Ge", "Ge", "Ge", "Ge", "Ge", "Pt", "Pt", "Pt", "Pt", "Ge", "Ge", "Ge", "Ge", "Ge", "Ge", "Ge", "Ge", "Pt", "Pt", "Pt", "Pt", "Ge", "Ge", "Ge", "Ge", "Ge", "Ge", "Ge", "Ge", "Pt", "Pt", "Pt", "Pt", "Ge", "Ge", "Ge", "Ge", "Ge", "Ge", "Ge", "Ge", "Pt", "Pt", "Pt", "Pt"], "cartesian_positions_angstrom": [[4.02, 11.214, -15.533], [6.566, 11.179, -15.354], [4.071, 5.103, -15.17], [7.004, 5.118, -15.13], [2.501, 1.672, -14.663], [5.257, 8.076, -14.549], [5.376, 2.08, -14.232], [2.446, 8.302, -14.18], [8.347, 11.587, -13.674], [5.542, 5.936, -13.244], [2.664, 5.937, -13.219], [6.446, 9.807, -12.96], [3.357, 1.411, -12.456], [4.614, 11.375, -12.418], [2.968, 3.82, -12.041], [5.735, 7.841, -11.805], [5.765, 4.908, -10.946], [2.845, 6.88, -10.897], [1.507, 3.741, -10.752], [4.234, 0.265, -10.692], [4.223, 11.812, -10.623], [4.153, 3.94, -10.599], [7.188, 10.274, -10.605], [4.408, 7.952, -10.554], [7.065, 7.912, -10.498], [1.568, 1.799, -10.452], [5.807, 5.809, -9.253], [2.841, 5.993, -9.211], [2.62, 9.993, -9.178], [5.878, 9.844, -9.153], [4.427, 1.13, -9.115], [4.274, 10.755, -9.105], [6.04, 1.977, -9.095], [2.823, 2.102, -9.03], [5.728, 7.75, -9.025], [3.02, 4.109, -9.016], [4.372, 11.834, -7.612], [2.879, 7.016, -7.661], [4.316, 0.066, -7.609], [5.822, 4.866, -7.659], [4.49, 7.896, -7.6], [7.102, 8.003, -7.61], [1.606, 3.904, -7.607], [4.221, 3.983, -7.561], [7.283, 10.03, -7.582], [1.388, 1.879, -7.528], [4.327, 10.817, -6.067], [4.35, 1.079, -6.067], [2.986, 4.089, -6.041], [5.707, 7.814, -6.045], [2.719, 9.933, -6.103], [5.956, 1.97, -6.075], [5.913, 9.828, -6.106], [2.766, 2.065, -6.077], [2.852, 6.016, -6.109], [5.853, 5.889, -6.114], [5.802, 4.873, -4.557], [2.89, 7.029, -4.557], [7.328, 10.013, -4.557], [1.364, 1.888, -4.557], [4.192, 3.996, -4.557], [4.5, 7.906, -4.557], [1.58, 3.888, -4.557], [7.111, 8.013, -4.557], [4.309, 0.045, -4.557], [4.382, 11.857, -4.557], [4.339, 10.824, -3.038], [4.352, 1.078, -3.038], [2.982, 4.062, -3.038], [5.709, 7.839, -3.038], [2.729, 9.947, -3.038], [5.962, 1.955, -3.038], [5.926, 9.839, -3.038], [2.766, 2.062, -3.038], [2.847, 5.996, -3.038], [5.844, 5.906, -3.038], [5.802, 4.873, -1.519], [2.89, 7.029, -1.519], [7.328, 10.013, -1.519], [1.364, 1.888, -1.519], [4.192, 3.996, -1.519], [4.5, 7.906, -1.519], [1.58, 3.888, -1.519], [7.111, 8.013, -1.519], [4.309, 0.045, -1.519], [4.382, 11.857, -1.519], [4.339, 10.824, 0.0], [4.352, 1.078, 0.0], [2.982, 4.062, 0.0], [5.709, 7.839, 0.0], [2.729, 9.947, 0.0], [5.962, 1.955, 0.0], [5.926, 9.839, 0.0], [2.766, 2.062, 0.0], [2.847, 5.996, 0.0], [5.844, 5.906, 0.0], [5.802, 4.873, 1.519], [2.89, 7.029, 1.519], [7.328, 10.013, 1.519], [1.364, 1.888, 1.519], [4.192, 3.996, 1.519], [4.5, 7.906, 1.519], [1.58, 3.888, 1.519], [7.111, 8.013, 1.519], [4.309, 0.045, 1.519], [4.382, 11.857, 1.519], [4.339, 10.824, 3.038], [4.352, 1.078, 3.038], [2.982, 4.062, 3.038], [5.709, 7.839, 3.038], [2.729, 9.947, 3.038], [5.962, 1.955, 3.038], [5.926, 9.839, 3.038], [2.766, 2.062, 3.038], [2.847, 5.996, 3.038], [5.844, 5.906, 3.038], [5.802, 4.873, 4.557], [2.89, 7.029, 4.557], [7.328, 10.013, 4.557], [1.364, 1.888, 4.557], [4.192, 3.996, 4.557], [4.5, 7.906, 4.557], [1.58, 3.888, 4.557], [7.111, 8.013, 4.557], [4.309, 0.045, 4.557], [4.382, 11.857, 4.557], [4.339, 10.835, 6.093], [4.35, 1.061, 6.089], [2.981, 4.057, 6.042], [5.709, 7.854, 6.047], [2.729, 9.949, 6.1], [5.956, 1.952, 6.088], [5.928, 9.849, 6.105], [2.764, 2.051, 6.099], [2.845, 5.993, 6.081], [5.854, 5.919, 6.077], [1.362, 1.854, 7.571], [2.894, 7.044, 7.572], [7.332, 10.043, 7.603], [5.802, 4.873, 7.572], [1.576, 3.879, 7.599], [4.197, 3.984, 7.576], [7.119, 8.031, 7.622], [4.502, 7.928, 7.591], [4.319, 0.063, 7.653], [4.37, 11.829, 7.662], [2.963, 4.063, 9.033], [5.731, 7.848, 9.059], [2.853, 6.014, 9.106], [5.847, 5.893, 9.116], [2.761, 2.03, 9.108], [5.96, 1.977, 9.12], [5.925, 9.87, 9.157], [2.716, 9.94, 9.175], [4.36, 1.08, 9.199], [4.325, 10.824, 9.223], [1.397, 1.813, 10.546], [2.887, 7.13, 10.562], [5.8, 4.752, 10.557], [4.175, 3.933, 10.567], [4.521, 7.936, 10.61], [1.608, 3.856, 10.597], [7.288, 10.107, 10.636], [7.09, 8.041, 10.643], [4.385, 0.122, 10.785], [4.32, 11.82, 10.797], [2.968, 4.109, 11.995], [5.729, 7.733, 12.019], [2.9, 6.071, 12.053], [2.821, 2.013, 12.041], [5.781, 5.702, 12.105], [5.907, 9.991, 12.125], [5.991, 2.101, 12.164], [2.697, 9.896, 12.256], [4.431, 0.996, 12.477], [4.284, 10.952, 12.522], [1.526, 1.968, 13.422], [7.164, 9.966, 13.578], [2.614, 6.554, 13.81], [6.062, 5.204, 13.872], [6.383, 7.785, 14.351], [2.371, 4.012, 14.441], [4.342, 0.135, 14.846], [1.429, 0.089, 14.883], [4.349, 5.988, 15.364], [4.119, 2.494, 15.838], [4.539, 8.41, 16.055], [1.358, 2.281, 16.233], [7.301, 7.811, 16.589], [2.846, 11.237, 16.828], [5.814, 11.253, 16.845], [2.634, 5.386, 17.042], [5.856, 5.392, 17.194], [5.831, 9.082, 18.198], [2.984, 9.046, 18.05], [5.698, 3.077, 18.073], [2.855, 3.073, 18.156], [5.745, 6.832, 19.189], [2.977, 6.768, 19.145], [5.759, 0.753, 18.956], [2.896, 0.748, 18.968], [7.346, 9.746, 20.051], [4.341, 9.759, 20.086], [1.37, 3.82, 20.021], [4.316, 3.835, 20.058], [7.256, 6.09, 21.038], [4.345, 6.07, 21.153], [1.436, 0.126, 20.985], [4.348, 0.103, 21.007], [7.276, 8.328, 22.097], [4.38, 8.327, 22.124], [1.427, 2.361, 22.014], [4.292, 2.345, 22.022], [5.766, 11.283, 22.956], [2.875, 11.274, 22.956], [5.83, 5.366, 23.029], [2.861, 5.356, 23.037], [5.828, 9.068, 24.072], [2.914, 9.046, 24.046], [5.765, 3.082, 23.915], [2.865, 3.09, 23.99], [5.844, 6.811, 25.068], [2.948, 6.792, 25.075], [5.726, 0.84, 24.952], [2.859, 0.821, 24.982], [7.3, 9.681, 26.092], [4.352, 9.712, 26.064], [1.359, 3.887, 25.825], [4.37, 3.804, 25.89], [7.287, 6.07, 27.011], [4.414, 6.029, 27.005], [1.35, 0.144, 26.882], [4.312, 0.093, 26.931]]}, "structure_relaxed_in_r2scan": {"lattice_angstrom": [[5.808, 0.0, 0.0], [2.884, 11.902, 0.0], [0.389, 3.106, 43.183]], "species": ["Ge", "Ge", "Ge", "Ge", "Ge", "Ge", "Ge", "Ge", "Pt", "Pt", "Pt", "Pt", "Pt", "Ge", "Ge", "Ge", "Ga", "Ga", "O", "O", "O", "O", "Ga", "O", "O", "Ga", "O", "O", "O", "O", "Ga", "Ga", "O", "O", "Ga", "Ga", "O", "Ga", "O", "Ga", "O", "O", "O", "O", "Ga", "Ga", "Ga", "Ga", "Ga", "Ga", "O", "O", "O", "O", "O", "O", "Ga", "Ga", "Ga", "Ga", "O", "O", "O", "O", "O", "O", "Ga", "Ga", "Ga", "Ga", "O", "O", "O", "O", "O", "O", "Ga", "Ga", "Ga", "Ga", "O", "O", "O", "O", "O", "O", "Ga", "Ga", "Ga", "Ga", "O", "O", "O", "O", "O", "O", "Ga", "Ga", "Ga", "Ga", "O", "O", "O", "O", "O", "O", "Ga", "Ga", "Ga", "Ga", "O", "O", "O", "O", "O", "O", "Ga", "Ga", "Ga", "Ga", "O", "O", "O", "O", "O", "O", "Ga", "Ga", "Ga", "Ga", "O", "O", "O", "O", "O", "O", "Ga", "Ga", "Ga", "Ga", "O", "O", "O", "O", "O", "O", "Ga", "Ga", "O", "O", "O", "O", "O", "O", "Ga", "Ga", "Ga", "Ga", "Ga", "O", "O", "O", "Ga", "O", "O", "O", "Ga", "Ga", "O", "O", "O", "O", "O", "O", "Ga", "Ga", "Ge", "Ge", "Ge", "Ge", "Pt", "Pt", "Pt", "Pt", "Pt", "Ge", "Ge", "Ge", "Ge", "Ge", "Ge", "Ge", "Ge", "Pt", "Pt", "Pt", "Pt", "Ge", "Ge", "Ge", "Ge", "Ge", "Ge", "Ge", "Ge", "Pt", "Pt", "Pt", "Pt", "Ge", "Ge", "Ge", "Ge", "Ge", "Ge", "Ge", "Ge", "Pt", "Pt", "Pt", "Pt", "Ge", "Ge", "Ge", "Ge", "Ge", "Ge", "Ge", "Ge", "Pt", "Pt", "Pt", "Pt"], "cartesian_positions_angstrom": [[4.0, 11.268, -15.432], [6.609, 11.238, -15.314], [4.05, 5.139, -15.134], [6.984, 5.14, -15.093], [2.463, 1.724, -14.63], [5.273, 8.065, -14.487], [5.341, 2.28, -14.142], [2.427, 8.298, -14.12], [8.338, 11.776, -13.59], [5.522, 5.88, -13.218], [2.637, 5.914, -13.202], [6.515, 9.857, -12.95], [3.335, 1.405, -12.423], [4.619, 11.371, -12.402], [3.002, 3.82, -12.025], [5.758, 7.854, -11.862], [5.787, 4.895, -10.942], [2.862, 6.881, -10.913], [1.55, 3.751, -10.682], [4.206, 0.243, -10.649], [4.206, 11.812, -10.597], [4.178, 3.926, -10.565], [7.226, 10.263, -10.604], [4.437, 7.965, -10.579], [7.067, 7.919, -10.516], [1.572, 1.795, -10.452], [5.814, 5.822, -9.243], [2.85, 5.999, -9.205], [2.643, 9.973, -9.149], [5.894, 9.841, -9.115], [4.427, 1.131, -9.108], [4.291, 10.756, -9.1], [6.04, 1.979, -9.076], [2.818, 2.09, -8.993], [5.723, 7.765, -9.056], [3.003, 4.105, -9.033], [4.375, 11.834, -7.596], [2.879, 7.011, -7.666], [4.323, 0.06, -7.594], [5.817, 4.879, -7.665], [4.493, 7.886, -7.597], [7.098, 7.996, -7.591], [1.602, 3.915, -7.578], [4.211, 4.004, -7.557], [7.289, 10.024, -7.592], [1.391, 1.881, -7.535], [4.328, 10.814, -6.073], [4.352, 1.078, -6.075], [2.984, 4.09, -6.059], [5.708, 7.817, -6.067], [2.717, 9.937, -6.085], [5.96, 1.962, -6.061], [5.917, 9.829, -6.081], [2.765, 2.065, -6.054], [2.85, 6.018, -6.098], [5.847, 5.89, -6.101], [5.802, 4.873, -4.557], [2.89, 7.029, -4.557], [7.328, 10.013, -4.557], [1.364, 1.888, -4.557], [4.192, 3.996, -4.557], [4.5, 7.906, -4.557], [1.58, 3.888, -4.557], [7.111, 8.013, -4.557], [4.309, 0.045, -4.557], [4.382, 11.857, -4.557], [4.339, 10.824, -3.038], [4.352, 1.078, -3.038], [2.982, 4.062, -3.038], [5.709, 7.839, -3.038], [2.729, 9.947, -3.038], [5.962, 1.955, -3.038], [5.926, 9.839, -3.038], [2.766, 2.062, -3.038], [2.847, 5.996, -3.038], [5.844, 5.906, -3.038], [5.802, 4.873, -1.519], [2.89, 7.029, -1.519], [7.328, 10.013, -1.519], [1.364, 1.888, -1.519], [4.192, 3.996, -1.519], [4.5, 7.906, -1.519], [1.58, 3.888, -1.519], [7.111, 8.013, -1.519], [4.309, 0.045, -1.519], [4.382, 11.857, -1.519], [4.339, 10.824, 0.0], [4.352, 1.078, 0.0], [2.982, 4.062, 0.0], [5.709, 7.839, 0.0], [2.729, 9.947, 0.0], [5.962, 1.955, 0.0], [5.926, 9.839, 0.0], [2.766, 2.062, 0.0], [2.847, 5.996, 0.0], [5.844, 5.906, 0.0], [5.802, 4.873, 1.519], [2.89, 7.029, 1.519], [7.328, 10.013, 1.519], [1.364, 1.888, 1.519], [4.192, 3.996, 1.519], [4.5, 7.906, 1.519], [1.58, 3.888, 1.519], [7.111, 8.013, 1.519], [4.309, 0.045, 1.519], [4.382, 11.857, 1.519], [4.339, 10.824, 3.038], [4.352, 1.078, 3.038], [2.982, 4.062, 3.038], [5.709, 7.839, 3.038], [2.729, 9.947, 3.038], [5.962, 1.955, 3.038], [5.926, 9.839, 3.038], [2.766, 2.062, 3.038], [2.847, 5.996, 3.038], [5.844, 5.906, 3.038], [5.802, 4.873, 4.557], [2.89, 7.029, 4.557], [7.328, 10.013, 4.557], [1.364, 1.888, 4.557], [4.192, 3.996, 4.557], [4.5, 7.906, 4.557], [1.58, 3.888, 4.557], [7.111, 8.013, 4.557], [4.309, 0.045, 4.557], [4.382, 11.857, 4.557], [4.339, 10.838, 6.104], [4.354, 1.063, 6.098], [2.982, 4.052, 6.064], [5.714, 7.856, 6.064], [2.726, 9.961, 6.086], [5.966, 1.942, 6.078], [5.928, 9.853, 6.078], [2.767, 2.05, 6.072], [2.846, 5.989, 6.067], [5.85, 5.917, 6.069], [1.37, 1.86, 7.587], [2.895, 7.033, 7.572], [7.332, 10.045, 7.61], [5.806, 4.876, 7.579], [1.583, 3.882, 7.58], [4.2, 3.988, 7.572], [7.119, 8.026, 7.59], [4.504, 7.915, 7.578], [4.323, 0.067, 7.644], [4.372, 11.836, 7.651], [2.975, 4.054, 9.061], [5.731, 7.85, 9.066], [2.856, 6.003, 9.088], [5.847, 5.89, 9.109], [2.768, 2.029, 9.085], [5.978, 1.971, 9.116], [5.932, 9.878, 9.116], [2.72, 9.956, 9.15], [4.372, 1.085, 9.202], [4.332, 10.834, 9.226], [1.405, 1.821, 10.58], [2.88, 7.112, 10.559], [5.817, 4.758, 10.574], [4.194, 3.927, 10.565], [4.503, 7.943, 10.572], [1.625, 3.858, 10.589], [7.303, 10.108, 10.638], [7.086, 8.038, 10.589], [4.399, 0.125, 10.765], [4.329, 11.824, 10.781], [3.001, 4.088, 12.03], [5.716, 7.738, 12.0], [2.874, 6.055, 12.035], [2.833, 1.999, 12.042], [5.763, 5.73, 12.091], [5.919, 10.004, 12.088], [6.036, 2.084, 12.182], [2.696, 9.895, 12.223], [4.454, 0.989, 12.484], [4.291, 10.937, 12.519], [1.569, 1.982, 13.478], [7.164, 9.964, 13.57], [2.54, 6.571, 13.785], [6.046, 5.211, 13.885], [6.349, 7.829, 14.312], [2.415, 4.045, 14.476], [4.344, 0.126, 14.818], [1.429, 0.026, 14.865], [4.323, 6.136, 15.297], [4.131, 2.466, 15.801], [4.53, 8.588, 15.95], [1.315, 2.238, 16.204], [7.28, 7.772, 16.552], [2.841, 11.21, 16.78], [5.831, 11.228, 16.79], [2.595, 5.335, 16.909], [5.738, 5.382, 17.148], [5.798, 9.062, 18.13], [2.955, 9.016, 18.023], [5.665, 3.085, 18.031], [2.843, 3.03, 18.052], [5.717, 6.815, 19.138], [2.944, 6.704, 19.059], [5.739, 0.769, 18.916], [2.886, 0.724, 18.91], [7.295, 9.726, 20.001], [4.34, 9.746, 20.036], [1.365, 3.781, 19.946], [4.26, 3.795, 19.996], [7.234, 6.062, 20.969], [4.312, 6.046, 21.079], [1.426, 0.119, 20.908], [4.344, 0.082, 20.945], [7.258, 8.315, 22.03], [4.342, 8.315, 22.047], [1.414, 2.355, 21.943], [4.288, 2.328, 21.954], [5.759, 11.286, 22.89], [2.874, 11.285, 22.909], [5.795, 5.342, 22.948], [2.842, 5.333, 22.965], [5.797, 9.051, 23.989], [2.885, 9.04, 23.988], [5.76, 3.061, 23.861], [2.86, 3.066, 23.917], [5.8, 6.792, 24.961], [2.902, 6.777, 24.984], [5.736, 0.819, 24.917], [2.873, 0.794, 24.92], [7.253, 9.681, 26.002], [4.332, 9.717, 25.966], [1.361, 3.845, 25.757], [4.354, 3.793, 25.801], [7.241, 6.055, 26.899], [4.38, 6.022, 26.894], [1.368, 0.135, 26.846], [4.324, 0.082, 26.901]]}}, {"contact_face": "(010)", "contact_strains_percent": [3.3, -2.2], "area_angstrom2": 69.1, "formula": "Ga64Ge32O96Pt16", "electron_barrier_eV": 0.77, "hole_barrier_eV": 3.41, "interface_energy_J_per_m2": 1.77, "rough_electron_barriers_at_the_semiconductors_upper_and_lower_faces_from_the_field_in_its_middle_eV": [0.94, 0.6], "k_mesh": [6, 2, 1], "largest_force_eV_per_angstrom": 0.08, "relaxation_settled": true, "thickest_mixed_layer_angstrom": 0.0, "contact_atoms": 48, "contact_atoms_over_3.6_angstrom_from_the_semiconductors": 28, "structure_from_the_learned_potential": {"lattice_angstrom": [[5.808, 0.0, 0.0], [2.884, 11.902, 0.0], [-2.534, 2.513, 37.49]], "species": ["Ge", "Ge", "Ge", "Ge", "Ge", "Pt", "Pt", "Pt", "Pt", "Ge", "Ge", "Ge", "Ge", "Ge", "Ga", "O", "Ga", "O", "O", "O", "O", "O", "Ga", "Ga", "O", "O", "Ga", "Ga", "O", "O", "Ga", "O", "Ga", "O", "O", "Ga", "O", "Ga", "O", "O", "O", "O", "Ga", "Ga", "Ga", "Ga", "Ga", "Ga", "O", "O", "O", "O", "O", "O", "Ga", "Ga", "Ga", "Ga", "O", "O", "O", "O", "O", "O", "Ga", "Ga", "Ga", "Ga", "O", "O", "O", "O", "O", "O", "Ga", "Ga", "Ga", "Ga", "O", "O", "O", "O", "O", "O", "Ga", "Ga", "Ga", "Ga", "O", "O", "O", "O", "O", "O", "Ga", "Ga", "Ga", "Ga", "O", "O", "O", "O", "O", "O", "Ga", "Ga", "Ga", "Ga", "O", "O", "O", "O", "O", "O", "Ga", "Ga", "Ga", "Ga", "O", "O", "O", "O", "O", "O", "Ga", "Ga", "Ga", "Ga", "O", "O", "O", "O", "O", "O", "Ga", "O", "O", "Ga", "Ga", "Ga", "O", "O", "O", "O", "Ga", "O", "O", "Ga", "O", "O", "O", "Ga", "Ga", "O", "O", "Ga", "O", "Ga", "O", "O", "Ga", "O", "Ga", "O", "Ga", "O", "Ga", "O", "O", "O", "Ga", "O", "Ga", "O", "Ge", "Ge", "Ge", "Pt", "Pt", "Pt", "Pt", "Ge", "Ge", "Ge", "Ge", "Ge", "Ge", "Ge", "Pt", "Pt", "Pt", "Pt", "Ge", "Ge", "Ge", "Ge", "Ge", "Ge", "Ge", "Ge", "Pt", "Pt", "Pt", "Pt", "Ge", "Ge", "Ge", "Ge"], "cartesian_positions_angstrom": [[3.64, 0.598, -17.497], [4.421, 7.834, -14.537], [1.399, 7.959, -14.444], [4.38, 2.008, -14.401], [1.489, 3.863, -13.73], [5.851, 0.051, -14.083], [5.897, 11.746, -13.826], [2.862, 6.171, -13.49], [5.737, 5.798, -13.25], [7.458, 9.997, -12.964], [4.3, 10.071, -12.883], [3.992, 4.036, -12.67], [5.628, 7.917, -11.923], [2.599, 0.555, -11.635], [2.832, 6.883, -11.02], [4.366, 11.09, -11.039], [5.876, 5.06, -10.823], [4.307, 3.949, -10.792], [7.042, 7.953, -10.599], [4.408, 7.888, -10.547], [1.558, 4.006, -10.518], [4.011, 0.114, -10.527], [7.311, 10.041, -10.506], [1.393, 2.2, -10.451], [2.855, 6.058, -9.279], [5.799, 5.908, -9.162], [3.01, 4.176, -9.165], [4.33, 10.693, -9.198], [5.947, 9.793, -9.087], [2.668, 9.954, -9.062], [5.707, 7.797, -9.023], [5.988, 1.903, -9.09], [4.332, 1.138, -9.042], [2.788, 2.173, -9.034], [4.407, 11.824, -7.716], [2.892, 7.026, -7.686], [4.181, 4.054, -7.644], [5.813, 4.87, -7.626], [4.499, 7.92, -7.574], [4.311, 0.056, -7.567], [7.098, 7.993, -7.603], [1.575, 3.898, -7.594], [7.302, 10.017, -7.514], [1.415, 1.882, -7.536], [4.345, 10.855, -6.106], [4.357, 1.093, -6.045], [2.975, 4.104, -6.072], [5.705, 7.813, -6.033], [2.746, 9.957, -6.078], [5.974, 1.96, -6.092], [5.911, 9.833, -6.082], [2.774, 2.079, -6.079], [2.852, 6.028, -6.128], [5.84, 5.894, -6.1], [5.802, 4.873, -4.557], [2.89, 7.029, -4.557], [7.328, 10.013, -4.557], [1.364, 1.888, -4.557], [4.192, 3.996, -4.557], [4.5, 7.906, -4.557], [1.58, 3.888, -4.557], [7.111, 8.013, -4.557], [4.309, 0.045, -4.557], [4.382, 11.857, -4.557], [4.339, 10.824, -3.038], [4.352, 1.078, -3.038], [2.982, 4.062, -3.038], [5.709, 7.839, -3.038], [2.729, 9.947, -3.038], [5.962, 1.955, -3.038], [5.926, 9.839, -3.038], [2.766, 2.062, -3.038], [2.847, 5.996, -3.038], [5.844, 5.906, -3.038], [5.802, 4.873, -1.519], [2.89, 7.029, -1.519], [7.328, 10.013, -1.519], [1.364, 1.888, -1.519], [4.192, 3.996, -1.519], [4.5, 7.906, -1.519], [1.58, 3.888, -1.519], [7.111, 8.013, -1.519], [4.309, 0.045, -1.519], [4.382, 11.857, -1.519], [4.339, 10.824, 0.0], [4.352, 1.078, 0.0], [2.982, 4.062, 0.0], [5.709, 7.839, 0.0], [2.729, 9.947, 0.0], [5.962, 1.955, 0.0], [5.926, 9.839, 0.0], [2.766, 2.062, 0.0], [2.847, 5.996, 0.0], [5.844, 5.906, 0.0], [5.802, 4.873, 1.519], [2.89, 7.029, 1.519], [7.328, 10.013, 1.519], [1.364, 1.888, 1.519], [4.192, 3.996, 1.519], [4.5, 7.906, 1.519], [1.58, 3.888, 1.519], [7.111, 8.013, 1.519], [4.309, 0.045, 1.519], [4.382, 11.857, 1.519], [4.339, 10.824, 3.038], [4.352, 1.078, 3.038], [2.982, 4.062, 3.038], [5.709, 7.839, 3.038], [2.729, 9.947, 3.038], [5.962, 1.955, 3.038], [5.926, 9.839, 3.038], [2.766, 2.062, 3.038], [2.847, 5.996, 3.038], [5.844, 5.906, 3.038], [5.802, 4.873, 4.557], [2.89, 7.029, 4.557], [7.328, 10.013, 4.557], [1.364, 1.888, 4.557], [4.192, 3.996, 4.557], [4.5, 7.906, 4.557], [1.58, 3.888, 4.557], [7.111, 8.013, 4.557], [4.309, 0.045, 4.557], [4.382, 11.857, 4.557], [4.344, 10.842, 6.089], [4.364, 1.09, 6.078], [2.982, 4.059, 6.064], [5.714, 7.821, 6.023], [2.74, 9.948, 6.068], [5.98, 1.965, 6.118], [5.925, 9.847, 6.079], [2.772, 2.068, 6.106], [2.825, 5.987, 6.089], [5.856, 5.887, 6.094], [7.32, 10.055, 7.528], [4.48, 7.902, 7.506], [7.109, 8.024, 7.568], [1.379, 1.873, 7.635], [2.877, 7.019, 7.606], [5.79, 4.856, 7.614], [1.564, 3.872, 7.649], [4.168, 3.997, 7.633], [4.336, 0.079, 7.625], [4.389, 11.851, 7.643], [5.698, 7.828, 8.962], [2.748, 9.923, 9.032], [5.926, 9.875, 9.076], [2.956, 4.081, 9.121], [5.829, 5.891, 9.142], [2.792, 2.047, 9.162], [2.76, 6.016, 9.17], [4.335, 10.824, 9.18], [4.36, 1.052, 9.193], [5.996, 1.891, 9.225], [4.348, 8.048, 10.301], [7.341, 9.978, 10.452], [6.966, 8.046, 10.549], [2.761, 7.152, 10.639], [4.214, 4.15, 10.658], [1.622, 3.898, 10.689], [1.397, 1.773, 10.716], [7.218, 11.852, 10.709], [5.878, 4.913, 10.72], [4.285, 11.685, 10.837], [5.281, 7.653, 11.84], [2.888, 1.903, 11.912], [3.068, 3.757, 12.056], [2.5, 9.708, 12.121], [5.854, 2.197, 12.183], [6.076, 6.037, 12.198], [4.372, 0.891, 12.343], [3.442, 6.994, 12.392], [4.081, 10.747, 12.468], [5.546, 9.399, 12.457], [7.074, 9.579, 13.547], [6.269, 3.177, 13.735], [3.2, 6.502, 14.149], [2.657, 4.14, 14.383], [5.478, 5.472, 14.409], [7.455, 11.707, 14.553], [4.649, 11.717, 14.637], [6.792, 7.558, 15.098], [3.193, 1.812, 15.281], [6.054, 1.533, 15.474], [5.034, 4.675, 16.706], [1.862, 4.525, 16.748], [7.746, 10.563, 16.758], [4.744, 10.442, 16.709], [6.333, 2.474, 17.708], [3.479, 2.79, 17.636], [3.322, 8.544, 17.62], [6.309, 8.583, 17.41], [2.037, 0.529, 18.291], [4.757, 0.605, 18.373], [4.831, 6.672, 18.332], [1.865, 6.532, 18.31], [9.328, 4.561, 19.44], [4.916, 4.047, 22.365], [3.256, 9.472, 19.934], [6.255, 9.479, 19.78], [1.72, 5.554, 20.78], [4.78, 6.02, 20.907], [4.767, 11.315, 20.623], [7.618, 11.475, 20.647], [0.484, 1.28, 21.51], [3.249, 1.659, 21.075], [3.073, 7.645, 21.664], [6.313, 7.784, 21.607]]}, "structure_relaxed_in_r2scan": {"lattice_angstrom": [[5.808, 0.0, 0.0], [2.884, 11.902, 0.0], [-2.435, 2.7, 37.484]], "species": ["Ge", "Ge", "Ge", "Ge", "Ge", "Pt", "Pt", "Pt", "Pt", "Ge", "Ge", "Ge", "Ge", "Ge", "Ga", "O", "Ga", "O", "O", "O", "O", "O", "Ga", "Ga", "O", "O", "Ga", "Ga", "O", "O", "Ga", "O", "Ga", "O", "O", "Ga", "O", "Ga", "O", "O", "O", "O", "Ga", "Ga", "Ga", "Ga", "Ga", "Ga", "O", "O", "O", "O", "O", "O", "Ga", "Ga", "Ga", "Ga", "O", "O", "O", "O", "O", "O", "Ga", "Ga", "Ga", "Ga", "O", "O", "O", "O", "O", "O", "Ga", "Ga", "Ga", "Ga", "O", "O", "O", "O", "O", "O", "Ga", "Ga", "Ga", "Ga", "O", "O", "O", "O", "O", "O", "Ga", "Ga", "Ga", "Ga", "O", "O", "O", "O", "O", "O", "Ga", "Ga", "Ga", "Ga", "O", "O", "O", "O", "O", "O", "Ga", "Ga", "Ga", "Ga", "O", "O", "O", "O", "O", "O", "Ga", "Ga", "Ga", "Ga", "O", "O", "O", "O", "O", "O", "Ga", "O", "O", "Ga", "Ga", "Ga", "O", "O", "O", "O", "Ga", "O", "O", "Ga", "O", "O", "O", "Ga", "Ga", "O", "O", "Ga", "O", "Ga", "O", "O", "Ga", "O", "Ga", "O", "Ga", "O", "Ga", "O", "O", "O", "Ga", "O", "Ga", "O", "Ge", "Ge", "Ge", "Pt", "Pt", "Pt", "Pt", "Ge", "Ge", "Ge", "Ge", "Ge", "Ge", "Ge", "Pt", "Pt", "Pt", "Pt", "Ge", "Ge", "Ge", "Ge", "Ge", "Ge", "Ge", "Ge", "Pt", "Pt", "Pt", "Pt", "Ge", "Ge", "Ge", "Ge"], "cartesian_positions_angstrom": [[2.905, 1.014, -17.61], [4.286, 7.721, -14.661], [1.408, 7.9, -14.478], [4.345, 1.991, -14.384], [1.416, 4.037, -13.741], [5.79, -0.052, -13.961], [5.822, 11.766, -13.868], [2.852, 6.019, -13.443], [5.719, 5.942, -13.281], [7.367, 9.949, -12.978], [4.398, 9.832, -13.282], [4.1, 4.009, -12.652], [5.622, 8.027, -11.892], [2.498, 0.446, -11.619], [2.845, 6.873, -11.011], [4.248, 11.142, -10.904], [5.903, 5.097, -10.846], [4.35, 3.957, -10.76], [7.046, 7.935, -10.582], [4.409, 7.887, -10.515], [1.57, 4.011, -10.527], [3.988, 0.092, -10.535], [7.389, 10.062, -10.509], [1.413, 2.195, -10.462], [2.867, 6.044, -9.266], [5.812, 5.903, -9.166], [3.04, 4.169, -9.188], [4.354, 10.717, -9.147], [5.957, 9.782, -9.062], [2.705, 9.936, -9.028], [5.714, 7.797, -9.013], [5.985, 1.913, -9.09], [4.342, 1.128, -9.074], [2.809, 2.18, -9.025], [4.409, 11.844, -7.659], [2.892, 7.005, -7.682], [4.188, 4.049, -7.637], [5.821, 4.877, -7.634], [4.485, 7.906, -7.559], [4.321, 0.059, -7.58], [7.111, 7.978, -7.563], [1.583, 3.908, -7.569], [7.304, 10.01, -7.536], [1.405, 1.9, -7.55], [4.342, 10.845, -6.099], [4.358, 1.082, -6.062], [2.978, 4.094, -6.091], [5.709, 7.815, -6.052], [2.735, 9.962, -6.063], [5.972, 1.945, -6.077], [5.922, 9.842, -6.069], [2.776, 2.068, -6.069], [2.853, 6.016, -6.106], [5.838, 5.894, -6.088], [5.802, 4.873, -4.557], [2.89, 7.029, -4.557], [7.328, 10.013, -4.557], [1.364, 1.888, -4.557], [4.192, 3.996, -4.557], [4.5, 7.906, -4.557], [1.58, 3.888, -4.557], [7.111, 8.013, -4.557], [4.309, 0.045, -4.557], [4.382, 11.857, -4.557], [4.339, 10.824, -3.038], [4.352, 1.078, -3.038], [2.982, 4.062, -3.038], [5.709, 7.839, -3.038], [2.729, 9.947, -3.038], [5.962, 1.955, -3.038], [5.926, 9.839, -3.038], [2.766, 2.062, -3.038], [2.847, 5.996, -3.038], [5.844, 5.906, -3.038], [5.802, 4.873, -1.519], [2.89, 7.029, -1.519], [7.328, 10.013, -1.519], [1.364, 1.888, -1.519], [4.192, 3.996, -1.519], [4.5, 7.906, -1.519], [1.58, 3.888, -1.519], [7.111, 8.013, -1.519], [4.309, 0.045, -1.519], [4.382, 11.857, -1.519], [4.339, 10.824, 0.0], [4.352, 1.078, 0.0], [2.982, 4.062, 0.0], [5.709, 7.839, 0.0], [2.729, 9.947, 0.0], [5.962, 1.955, 0.0], [5.926, 9.839, 0.0], [2.766, 2.062, 0.0], [2.847, 5.996, 0.0], [5.844, 5.906, 0.0], [5.802, 4.873, 1.519], [2.89, 7.029, 1.519], [7.328, 10.013, 1.519], [1.364, 1.888, 1.519], [4.192, 3.996, 1.519], [4.5, 7.906, 1.519], [1.58, 3.888, 1.519], [7.111, 8.013, 1.519], [4.309, 0.045, 1.519], [4.382, 11.857, 1.519], [4.339, 10.824, 3.038], [4.352, 1.078, 3.038], [2.982, 4.062, 3.038], [5.709, 7.839, 3.038], [2.729, 9.947, 3.038], [5.962, 1.955, 3.038], [5.926, 9.839, 3.038], [2.766, 2.062, 3.038], [2.847, 5.996, 3.038], [5.844, 5.906, 3.038], [5.802, 4.873, 4.557], [2.89, 7.029, 4.557], [7.328, 10.013, 4.557], [1.364, 1.888, 4.557], [4.192, 3.996, 4.557], [4.5, 7.906, 4.557], [1.58, 3.888, 4.557], [7.111, 8.013, 4.557], [4.309, 0.045, 4.557], [4.382, 11.857, 4.557], [4.348, 10.847, 6.102], [4.359, 1.088, 6.084], [2.976, 4.055, 6.079], [5.717, 7.825, 6.04], [2.74, 9.965, 6.054], [5.978, 1.95, 6.099], [5.931, 9.853, 6.063], [2.769, 2.064, 6.075], [2.834, 5.987, 6.082], [5.846, 5.889, 6.082], [7.326, 10.048, 7.536], [4.481, 7.893, 7.504], [7.107, 8.019, 7.548], [1.377, 1.872, 7.636], [2.879, 7.011, 7.616], [5.793, 4.864, 7.614], [1.567, 3.875, 7.62], [4.17, 4.01, 7.614], [4.325, 0.069, 7.611], [4.393, 11.847, 7.65], [5.7, 7.832, 8.974], [2.748, 9.932, 9.027], [5.937, 9.88, 9.06], [2.965, 4.077, 9.126], [5.825, 5.9, 9.125], [2.783, 2.042, 9.107], [2.778, 6.018, 9.176], [4.34, 10.824, 9.202], [4.35, 1.043, 9.188], [5.996, 1.869, 9.208], [4.353, 8.03, 10.303], [7.351, 9.969, 10.465], [6.983, 8.046, 10.511], [2.768, 7.14, 10.667], [4.212, 4.163, 10.647], [1.619, 3.894, 10.648], [1.386, 1.777, 10.719], [7.208, 11.844, 10.689], [5.878, 4.924, 10.715], [4.271, 11.694, 10.841], [5.286, 7.648, 11.854], [2.892, 1.928, 11.873], [3.05, 3.782, 12.06], [2.497, 9.682, 12.125], [5.862, 2.196, 12.156], [6.109, 6.047, 12.168], [4.354, 0.888, 12.338], [3.464, 6.969, 12.406], [4.072, 10.746, 12.492], [5.559, 9.393, 12.447], [7.072, 9.591, 13.565], [6.273, 3.153, 13.725], [3.278, 6.548, 14.196], [2.618, 4.218, 14.384], [5.532, 5.464, 14.432], [7.443, 11.726, 14.532], [4.626, 11.722, 14.666], [6.789, 7.575, 15.149], [3.171, 1.801, 15.264], [6.046, 1.551, 15.469], [4.912, 4.69, 16.695], [1.969, 4.617, 16.792], [7.71, 10.618, 16.769], [4.817, 10.556, 16.799], [6.236, 2.72, 17.622], [3.358, 2.667, 17.639], [3.363, 8.662, 17.602], [6.319, 8.586, 17.468], [1.927, 0.688, 18.321], [4.833, 0.688, 18.334], [4.813, 6.663, 18.29], [1.936, 6.625, 18.352], [9.122, 3.763, 19.89], [4.858, 4.465, 22.806], [3.335, 9.614, 19.891], [6.246, 9.593, 19.812], [1.882, 5.739, 20.755], [4.817, 5.669, 20.625], [4.772, 11.55, 20.624], [7.669, 11.566, 20.602], [0.47, 1.65, 21.31], [3.335, 1.642, 21.272], [3.315, 7.659, 21.522], [6.24, 7.712, 21.512]]}}], "notes_on_the_results": {"notes": ["the search could add or remove atoms at the chemical potentials given, as if from a reservoir, and the interface energy includes what that gained; had the two crystals been their only source, with pure elements left over, the same cells would give 1.64 J/m², or less if those elements reacted in turn", "the valence edge is the highest level on the k-mesh, without spin–orbit coupling, so the gap and the hole barrier may be a little over this method's converged values"]}, "run_times": ["structure search with the learned potential PET-MAD, 2 runs (208 to 233 atoms): 880 to 1,178 s each on 16 vCPUs (AMD EPYC).", "r²SCAN relaxation, 2 runs (208 to 233 atoms): 705 to 881 s each on 16 vCPUs (Intel Xeon).", "r²SCAN single point (233 atoms): 809 s on 60 vCPUs (Intel Xeon).", "r²SCAN single point (208 atoms): 302 s on 16 vCPUs (Intel Xeon)."]}